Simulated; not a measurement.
{"formula": "NH4PO2F2", "space_group": "Pnma", "property": "refractive index and optical absorption", "method": {"name": "r²SCAN+rVV10 by independent particles, moved to HSE06's gap, without excitons, local fields, phonons or spin–orbit coupling", "program": "dft", "known_error": "In our tests on three crystals of molecules or rare-gas atoms the refractive index was 6 to 9% too high, partly because their relaxed cells are denser than the measured ones."}, "notes": ["The onsets rest on HSE06's gap, which is too narrow in such crystals, and leave out excitons, which lower a real edge and so take back much of that error, or reverse it. In our two tests, that gap lay 0.3 and 0.4 eV above the measured edge of absorption.", "The remaining notes are on the crystal's structure and ground state.", "In a crystal of molecules, the gap in r²SCAN+rVV10 was typically 35 to 45% narrower than by G₀W₀ in our tests."], "structure": {"cell": {"a": 7.666, "b": 6.474, "c": 7.73}, "sites": [["N", "4c", 0.1152, 0.25, 0.1404], ["H", "4c", 0.1384, 0.25, 0.0103], ["H", "4c", 0.2311, 0.25, 0.2046], ["H", "8d", 0.0431, 0.1205, 0.1734], ["P", "4c", 0.1228, 0.25, 0.6718], ["O", "8d", 0.1219, 0.052, 0.7673], ["F", "4c", 0.2807, 0.25, 0.5434], ["F", "4c", 0.4734, 0.25, 0.9661]], "relaxed_in": "r²SCAN+rVV10", "starting_structure": "a measured one from the Crystallography Open Database"}, "values": {"refractive_index_at_long_wavelengths": 1.46, "electronic_permittivity": 2.14, "refractive_index_at_589_nm": 1.47, "refractive_index_at_589_nm_by_polarisation": {"along a": 1.45, "along b": 1.5, "along c": 1.46}, "birefringence_at_long_wavelengths": 0.051, "birefringence_at_589_nm": 0.053, "abbe_number": 92, "onset_of_direct_absorption_at_1_per_μm_eV": 7.82, "onset_above_band_gap_eV": 0.41, "onset_of_direct_absorption_at_10_per_μm_eV": 9.29, "direct_absorption_at_589_nm_per_μm": 0, "efficiency_of_an_ideal_solar_cell_0.5_μm_thick_by_direct_absorption_percent": 0.0}, "ground_state": {"method": "r²SCAN+rVV10", "program": "dft", "energy_above_hull_meV_per_atom": 0, "magnetic_order": "none"}, "notes_on_the_results": {"notes": ["Every transition is moved up by 1.31 eV, which makes the least direct gap 7.47 eV, as in HSE06. The band gap in HSE06 is 7.40 eV, and without phonons nothing is absorbed between the two.", "The transition across r²SCAN+rVV10's least direct gap, at Γ, is forbidden or nearly so: its Kane energy 2|p|²/m is under 0.01 eV. The first transition at that point whose mean Kane energy is 1 eV or more lies 1.12 eV higher.", "Direct absorption that is under 1 per μm, but can still matter in a thick piece, begins at the least direct gap of 7.47 eV.", "Some polarisation reaches 1 per μm at 7.56 eV, and at 8.83 eV all of them do, a spread of 1.27 eV. By axis, it is first reached at 8.56 eV along a, 7.56 eV along b and 8.83 eV along c.", "Up to 14 eV, the mean ε₂, smoothed by 0.1 eV, has a peak of 2.5 at 12.2 eV.", "The remaining notes are on the crystal's structure and ground state.", "Its volume ends 7% smaller than in the measured structure from which it began. The calculation leaves out thermal and zero-point expansion."]}, "run_times": {"this_property": ["HSE06 single point with band energies (40 atoms, 3×3×3 k-mesh, bands at 7 k-points): 24 s on 16 vCPUs (AMD EPYC).", "r²SCAN+rVV10 single point with independent-particle optics (40 atoms, 48 k-points, 24-point k-mesh for the optics, 181 bands, k·p interpolation between the k-points): 44 s on 16 vCPUs (AMD EPYC).", "r²SCAN+rVV10 single point with independent-particle optics (40 atoms, 48 k-points, 1 k-point for the optics, 69 empty bands): 18 s on 16 vCPUs (AMD EPYC).", "Together these used 23 vCPU-minutes."]}}